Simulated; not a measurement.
{"series": "Ions by the loss of Cl from MoCl5X, in the gas", "what_changes": "the ligand X", "about": "These values are gathered from the members' own records, and the series may have further members that aren't given here. A pair of members is compared in the methods that have both. The methods disagree on it if two put it in opposite orders, each by more than any stated margin, and it's otherwise too close to tell if one is within that margin. Signs are counted likewise. A percentage is null where the mean size is within the margin. Agreement between methods doesn't show that they're right.", "quantities": [{"quantity": "the threshold at 0 K of dissociative attachment, with the electron on what is lost, in eV", "methods_and_checks": ["A threshold is the least energy that an electron has to bring for the parts at rest, with no barrier or resonance calculated, and a negative one means that the step gives out energy. Single points in PySCF, in a triple-zeta basis with diffuse functions (quadruple zeta for CCSD(T)), on ωB97X-D3(BJ) structures, with a shared spin–orbit shift and, unless the value is vertical, zero-point energy. A member may never have been made. Each ion has the lowest form that any start reached. Other isomers weren't searched for, and may lie lower. Thresholds of attachment aren't checked against measurements."], "members": [{"member": "e⁻ + MoMeCl5 → MoMeCl4 + Cl⁻ (X = Me)", "ωB97M-V": -2.5, "PBE0-D3(BJ)": -2.23, "r²SCAN-D4": -2.01, "B2GP-PLYP-D3(BJ)": -1.96, "CCSD(T)": -2.16}, {"member": "e⁻ + Mo(iPr)Cl5 → Mo(iPr)Cl4 + Cl⁻ (X = iPr, isopropyl)", "note": "Mo(iPr)Cl5 has 1 further Mo–H contact at a bonding distance (2.03 Å).", "ωB97M-V": -2.22, "PBE0-D3(BJ)": -2.04, "r²SCAN-D4": -1.84, "B2GP-PLYP-D3(BJ)": -1.82}, {"member": "e⁻ + Mo(tBu)Cl5 → Mo(tBu)Cl4 + Cl⁻ (X = tBu, tert-butyl)", "note": "Mo(tBu)Cl5 has 1 further Mo–H contact at a bonding distance (1.97 Å).", "ωB97M-V": -2.2, "PBE0-D3(BJ)": -2.0, "r²SCAN-D4": -1.81, "B2GP-PLYP-D3(BJ)": -1.8}, {"member": "e⁻ + Mo(CF3)Cl5 → Mo(CF3)Cl4 + Cl⁻ (X = CF3, trifluoromethyl)", "ωB97M-V": -2.34, "PBE0-D3(BJ)": -2.07, "r²SCAN-D4": -1.79, "B2GP-PLYP-D3(BJ)": -1.77}, {"member": "e⁻ + MoPhCl5 → MoPhCl4 + Cl⁻ (X = Ph)", "ωB97M-V": -2.65, "PBE0-D3(BJ)": -2.36, "r²SCAN-D4": -2.13, "B2GP-PLYP-D3(BJ)": -2.08}, {"member": "e⁻ + MoFCl5 → MoFCl4 + Cl⁻ (X = F)", "note": "ωB97M-V is 0.41 eV from CCSD(T) for this value, so the main value is unsure. CCSD(T) is unsure, since its triples move it by 0.73 eV for this value.", "ωB97M-V": -2.6, "PBE0-D3(BJ)": -2.18, "r²SCAN-D4": -1.82, "B2GP-PLYP-D3(BJ)": -1.88, "CCSD(T)": -2.19}, {"member": "e⁻ + MoCl6 → MoCl5 + Cl⁻ (X = Cl)", "note": "ωB97M-V is 0.41 eV from CCSD(T) for this value, so the main value is unsure. CCSD(T) is unsure, since its triples move it by 0.75 eV for this value.", "ωB97M-V": -2.66, "PBE0-D3(BJ)": -2.21, "r²SCAN-D4": -1.87, "B2GP-PLYP-D3(BJ)": -1.9, "CCSD(T)": -2.25}, {"member": "e⁻ + MoCl5(NCO) → MoCl4(NCO) + Cl⁻ (X = NCO, isocyanato)", "note": "ωB97M-V lies 0.46 eV outside the other functionals' range for this value, so the main value is unsure. In smaller compounds of transition metals where it did so, CCSD(T) usually lay towards the others.", "ωB97M-V": -2.57, "PBE0-D3(BJ)": -2.11, "r²SCAN-D4": -1.77, "B2GP-PLYP-D3(BJ)": -1.77}, {"member": "e⁻ + MoCl5(NH2) → MoCl4(NH2) + Cl⁻ (X = NH2, amido)", "note": "ωB97M-V is 0.41 eV from CCSD(T) for this value, so the main value is unsure. CCSD(T) is unsure, since its triples move it by 0.62 eV for this value.", "ωB97M-V": -2.72, "PBE0-D3(BJ)": -2.4, "r²SCAN-D4": -2.14, "B2GP-PLYP-D3(BJ)": -2.05, "CCSD(T)": -2.3}, {"member": "e⁻ + MoCl5(NHMe) → MoCl4(NHMe) + Cl⁻ (X = NHMe, methylamido)", "note": "ωB97M-V lies 0.36 eV outside the other functionals' range for this value, so the main value is unsure. In smaller compounds of transition metals where it did so, CCSD(T) usually lay towards the others.", "ωB97M-V": -2.59, "PBE0-D3(BJ)": -2.23, "r²SCAN-D4": -1.94, "B2GP-PLYP-D3(BJ)": -1.85}, {"member": "e⁻ + MoCl5(NHtBu) → MoCl4(NHtBu) + Cl⁻ (X = NHtBu, tert-butylamido)", "note": "ωB97M-V lies 0.32 eV outside the other functionals' range for this value, so the main value is unsure. In smaller compounds of transition metals where it did so, CCSD(T) usually lay towards the others.", "ωB97M-V": -2.63, "PBE0-D3(BJ)": -2.31, "r²SCAN-D4": -2.04, "B2GP-PLYP-D3(BJ)": -1.9}, {"member": "e⁻ + MoCl5(NiPr2) → MoCl4(NiPr2) + Cl⁻ (X = NiPr2, diisopropylamido)", "note": "In ωB97M-V, MoCl5(NiPr2) is a mixture of spins (⟨S²⟩ is 0.98, against 0.00 for a pure singlet), and no energy is corrected for that. In the reference determinant of B2GP-PLYP-D3(BJ), MoCl4(NiPr2) is a mixture of spins (⟨S²⟩ is 0.91, against 0.75 for a pure doublet), which makes B2GP-PLYP-D3(BJ) less sure.", "ωB97M-V": -2.69, "PBE0-D3(BJ)": -2.49, "r²SCAN-D4": -2.31, "B2GP-PLYP-D3(BJ)": -2.56}, {"member": "e⁻ + MoCl5(hmds) → MoCl4(hmds) + Cl⁻ (X = hmds, bis(trimethylsilyl)amido)", "ωB97M-V": -3.01, "PBE0-D3(BJ)": -2.75, "r²SCAN-D4": -2.47, "B2GP-PLYP-D3(BJ)": -2.32}, {"member": "e⁻ + MoCl5(OH) → MoCl4(OH) + Cl⁻ (X = OH, hydroxo)", "note": "ωB97M-V is 0.40 eV from CCSD(T) for this value, so the main value is unsure. CCSD(T) is unsure, since its triples move it by 0.67 eV for this value.", "ωB97M-V": -2.6, "PBE0-D3(BJ)": -2.24, "r²SCAN-D4": -1.93, "B2GP-PLYP-D3(BJ)": -1.93, "CCSD(T)": -2.21}, {"member": "e⁻ + MoCl5(OSiMe3) → MoCl4(OSiMe3) + Cl⁻ (X = OSiMe3, trimethylsiloxo)", "note": "ωB97M-V lies 0.43 eV outside the other functionals' range for this value, so the main value is unsure. In smaller compounds of transition metals where it did so, CCSD(T) usually lay towards the others.", "ωB97M-V": -2.62, "PBE0-D3(BJ)": -2.19, "r²SCAN-D4": -1.82, "B2GP-PLYP-D3(BJ)": -1.88}, {"member": "e⁻ + MoCl5(SH) → MoCl4(SH) + Cl⁻ (X = SH, sulfanyl)", "note": "ωB97M-V is 0.41 eV from CCSD(T) for this value, so the main value is unsure. CCSD(T) is unsure, since its triples move it by 0.62 eV for this value.", "ωB97M-V": -2.79, "PBE0-D3(BJ)": -2.45, "r²SCAN-D4": -2.23, "B2GP-PLYP-D3(BJ)": -2.09, "CCSD(T)": -2.39}, {"member": "e⁻ + MoCl5(SMe) → MoCl4(SMe) + Cl⁻ (X = SMe, methanethiolato)", "note": "In ωB97M-V, MoCl5(SMe) is a mixture of spins (⟨S²⟩ is 1.01, against 0.00 for a pure singlet), and no energy is corrected for that.", "ωB97M-V": -2.48, "PBE0-D3(BJ)": -2.33, "r²SCAN-D4": -2.33, "B2GP-PLYP-D3(BJ)": -2.46}], "agreement": {"margin": 0.05, "all methods": {"on_each_member's_sign": {"agree": 17, "disagree": 0}, "on_each_pair's_order": {"agree": 68, "disagree": 23, "too_close_to_tell": 45}}, "PBE0-D3(BJ) against ωB97M-V": {"on_each_member's_sign": {"agree": 17, "disagree": 0}, "on_each_pair's_order": {"agree": 88, "disagree": 7, "too_close_to_tell": 41}, "mean_difference": 0.311, "mean_absolute_difference_as_percent_of_the_mean_size": 12.0, "mean_absolute_difference_in_changes_between_members_as_percent_of_their_mean_size": 52.0}, "r²SCAN-D4 against ωB97M-V": {"on_each_member's_sign": {"agree": 17, "disagree": 0}, "on_each_pair's_order": {"agree": 75, "disagree": 20, "too_close_to_tell": 41}, "mean_difference": 0.566, "mean_absolute_difference_as_percent_of_the_mean_size": 21.9, "mean_absolute_difference_in_changes_between_members_as_percent_of_their_mean_size": 93.3}, "B2GP-PLYP-D3(BJ) against ωB97M-V": {"on_each_member's_sign": {"agree": 17, "disagree": 0}, "on_each_pair's_order": {"agree": 77, "disagree": 19, "too_close_to_tell": 40}, "mean_difference": 0.579, "mean_absolute_difference_as_percent_of_the_mean_size": 22.5, "mean_absolute_difference_in_changes_between_members_as_percent_of_their_mean_size": 107.4}, "CCSD(T) against ωB97M-V": {"on_each_member's_sign": {"agree": 6, "disagree": 0}, "on_each_pair's_order": {"agree": 10, "disagree": 0, "too_close_to_tell": 5}, "mean_difference": 0.395, "mean_absolute_difference_as_percent_of_the_mean_size": 14.9, "mean_absolute_difference_in_changes_between_members_as_percent_of_their_mean_size": 25.1}}}, {"quantity": "the threshold at 0 K of dissociative ionisation, in eV", "methods_and_checks": ["A threshold is the least energy that an electron has to bring for the parts at rest, with no barrier or resonance calculated, and a negative one means that the step gives out energy. Single points in PySCF, in a triple-zeta basis with diffuse functions (quadruple zeta for CCSD(T)), on ωB97X-D3(BJ) structures, with a shared spin–orbit shift and, unless the value is vertical, zero-point energy. A member may never have been made. Each ion has the lowest form that any start reached. Other isomers weren't searched for, and may lie lower. The check that follows covers only the members that are marked as within it. On 16 measured thresholds of dissociative ionisation (of halomethanes, three hydrides and three carbonyls), ωB97M-V is off by a mean of 0.25 eV (2.1%), which passes the limit of 3% that was set beforehand, as do its trends."], "members": [{"member": "e⁻ + MoMeCl5 → MoMeCl4⁺ (rearranged) + Cl + 2 e⁻ (X = Me)", "note": "MoMeCl4⁺ has 1 stretched or broken Mo–C bond (3.36 Å) and 1 new C–Cl contact at a bonding distance (1.82 Å). So this value isn't comparable with an intact ion's. ωB97M-V is 0.51 eV from CCSD(T) for this value, so the main value is unsure. CCSD(T) is unsure, since its triples move it by 0.94 eV for this value.", "ωB97M-V": 9.05, "PBE0-D3(BJ)": 9.31, "r²SCAN-D4": 9.77, "B2GP-PLYP-D3(BJ)": 9.74, "CCSD(T)": 9.56}, {"member": "e⁻ + Mo(iPr)Cl5 → Mo(iPr)Cl4⁺ (rearranged) + Cl + 2 e⁻ (X = iPr, isopropyl)", "note": "Mo(iPr)Cl5 has 1 further Mo–H contact at a bonding distance (2.03 Å). Mo(iPr)Cl4⁺ has 1 stretched or broken Mo–C bond (3.50 Å) and 1 new C–Cl contact at a bonding distance (1.92 Å). So this value isn't comparable with an intact ion's.", "ωB97M-V": 8.79, "PBE0-D3(BJ)": 8.97, "r²SCAN-D4": 9.35, "B2GP-PLYP-D3(BJ)": 9.37}, {"member": "e⁻ + Mo(tBu)Cl5 → Mo(tBu)Cl4⁺ (as loosely held pieces) + Cl + 2 e⁻ (X = tBu, tert-butyl)", "note": "Mo(tBu)Cl5 has 1 further Mo–H contact at a bonding distance (1.97 Å). Mo(tBu)Cl4⁺ has 1 stretched or broken Mo–C bond (4.34 Å). Without the long bond, its pieces are MoCl4 (Hirshfeld charge +0.13) and C4H9 (Hirshfeld charge +0.87). So this value isn't comparable with an intact ion's.", "ωB97M-V": 8.22, "PBE0-D3(BJ)": 8.46, "r²SCAN-D4": 8.77, "B2GP-PLYP-D3(BJ)": 8.9}, {"member": "e⁻ + Mo(CF3)Cl5 → Mo(CF3)Cl4⁺ (rearranged) + Cl + 2 e⁻ (X = CF3, trifluoromethyl)", "note": "Mo(CF3)Cl4⁺ has 1 stretched or broken Mo–C bond (3.47 Å) and 1 new C–Cl contact at a bonding distance (1.90 Å). So this value isn't comparable with an intact ion's.", "ωB97M-V": 9.47, "PBE0-D3(BJ)": 9.72, "r²SCAN-D4": 10.24, "B2GP-PLYP-D3(BJ)": 10.29}, {"member": "e⁻ + MoPhCl5 → MoPhCl4⁺ (rearranged) + Cl + 2 e⁻ (X = Ph)", "note": "MoPhCl4⁺ has 1 new C–Cl contact at a bonding distance (1.74 Å). So this value isn't comparable with an intact ion's.", "ωB97M-V": 8.52, "PBE0-D3(BJ)": 8.8, "r²SCAN-D4": 9.28, "B2GP-PLYP-D3(BJ)": 9.26}, {"member": "e⁻ + MoFCl5 → MoFCl4⁺ + Cl + 2 e⁻ (X = F)", "ωB97M-V": 10.53, "PBE0-D3(BJ)": 10.63, "r²SCAN-D4": 10.75, "B2GP-PLYP-D3(BJ)": 10.65, "CCSD(T)": 10.6}, {"member": "e⁻ + MoCl6 → MoCl5⁺ + Cl + 2 e⁻ (X = Cl)", "ωB97M-V": 10.39, "PBE0-D3(BJ)": 10.48, "r²SCAN-D4": 10.59, "B2GP-PLYP-D3(BJ)": 10.48, "CCSD(T)": 10.44}, {"member": "e⁻ + MoCl5(NCO) → MoCl4(NCO)⁺ + Cl + 2 e⁻ (X = NCO, isocyanato)", "ωB97M-V": 10.21, "PBE0-D3(BJ)": 10.26, "r²SCAN-D4": 10.37, "B2GP-PLYP-D3(BJ)": 10.26}, {"member": "e⁻ + MoCl5(NH2) → MoCl4(NH2)⁺ + Cl + 2 e⁻ (X = NH2, amido)", "ωB97M-V": 10.07, "PBE0-D3(BJ)": 10.06, "r²SCAN-D4": 10.11, "B2GP-PLYP-D3(BJ)": 10.1, "CCSD(T)": 10.12}, {"member": "e⁻ + MoCl5(NHMe) → MoCl4(NHMe)⁺ + Cl + 2 e⁻ (X = NHMe, methylamido)", "ωB97M-V": 9.92, "PBE0-D3(BJ)": 9.97, "r²SCAN-D4": 10.07, "B2GP-PLYP-D3(BJ)": 9.99}, {"member": "e⁻ + MoCl5(NHtBu) → MoCl4(NHtBu)⁺ + Cl + 2 e⁻ (X = NHtBu, tert-butylamido)", "ωB97M-V": 9.59, "PBE0-D3(BJ)": 9.59, "r²SCAN-D4": 9.67, "B2GP-PLYP-D3(BJ)": 9.7}, {"member": "e⁻ + MoCl5(NiPr2) → MoCl4(NiPr2)⁺ + Cl + 2 e⁻ (X = NiPr2, diisopropylamido)", "note": "In ωB97M-V, MoCl5(NiPr2) is a mixture of spins (⟨S²⟩ is 0.98, against 0.00 for a pure singlet), and no energy is corrected for that.", "ωB97M-V": 9.22, "PBE0-D3(BJ)": 9.06, "r²SCAN-D4": 9.02, "B2GP-PLYP-D3(BJ)": 8.55}, {"member": "e⁻ + MoCl5(hmds) → MoCl4(hmds)⁺ + Cl + 2 e⁻ (X = hmds, bis(trimethylsilyl)amido)", "ωB97M-V": 8.77, "PBE0-D3(BJ)": 8.68, "r²SCAN-D4": 8.77, "B2GP-PLYP-D3(BJ)": 8.83}, {"member": "e⁻ + MoCl5(OH) → MoCl4(OH)⁺ + Cl + 2 e⁻ (X = OH, hydroxo)", "ωB97M-V": 10.21, "PBE0-D3(BJ)": 10.27, "r²SCAN-D4": 10.38, "B2GP-PLYP-D3(BJ)": 10.26, "CCSD(T)": 10.25}, {"member": "e⁻ + MoCl5(OSiMe3) → MoCl4(OSiMe3)⁺ + Cl + 2 e⁻ (X = OSiMe3, trimethylsiloxo)", "ωB97M-V": 9.7, "PBE0-D3(BJ)": 9.75, "r²SCAN-D4": 9.89, "B2GP-PLYP-D3(BJ)": 9.84}, {"member": "e⁻ + MoCl5(SH) → MoCl4(SH)⁺ (as loosely held pieces) + Cl + 2 e⁻ (X = SH, sulfanyl)", "note": "MoCl4(SH)⁺ has 1 stretched or broken Mo–Cl bond (3.64 Å), 1 stretched or broken S–H bond (4.27 Å) and 1 new Cl–H contact at a bonding distance (1.28 Å). Without the long bonds, its pieces are MoCl3S (Hirshfeld charge +0.92) and ClH (Hirshfeld charge +0.08). So this value isn't comparable with an intact ion's.", "ωB97M-V": 9.13, "PBE0-D3(BJ)": 9.39, "r²SCAN-D4": 9.54, "B2GP-PLYP-D3(BJ)": 9.15, "CCSD(T)": 9.14}, {"member": "e⁻ + MoCl5(SMe) → MoCl4(SMe)⁺ (rearranged) + Cl + 2 e⁻ (X = SMe, methanethiolato)", "note": "MoCl4(SMe)⁺ has 1 new Cl–S contact at a bonding distance (1.99 Å). So this value isn't comparable with an intact ion's. In ωB97M-V, MoCl5(SMe) is a mixture of spins (⟨S²⟩ is 1.01, against 0.00 for a pure singlet), and no energy is corrected for that.", "ωB97M-V": 9.54, "PBE0-D3(BJ)": 9.74, "r²SCAN-D4": 10.04, "B2GP-PLYP-D3(BJ)": 9.95}], "agreement": {"margin": 0.05, "all methods": {"on_each_member's_sign": {"agree": 17, "disagree": 0}, "on_each_pair's_order": {"agree": 111, "disagree": 18, "too_close_to_tell": 7}}, "PBE0-D3(BJ) against ωB97M-V": {"on_each_member's_sign": {"agree": 17, "disagree": 0}, "on_each_pair's_order": {"agree": 126, "disagree": 4, "too_close_to_tell": 6}, "mean_difference": 0.106, "mean_absolute_difference_as_percent_of_the_mean_size": 1.4, "mean_absolute_difference_in_changes_between_members_as_percent_of_their_mean_size": 18.9}, "r²SCAN-D4 against ωB97M-V": {"on_each_member's_sign": {"agree": 17, "disagree": 0}, "on_each_pair's_order": {"agree": 117, "disagree": 13, "too_close_to_tell": 6}, "mean_difference": 0.311, "mean_absolute_difference_as_percent_of_the_mean_size": 3.5, "mean_absolute_difference_in_changes_between_members_as_percent_of_their_mean_size": 41.4}, "B2GP-PLYP-D3(BJ) against ωB97M-V": {"on_each_member's_sign": {"agree": 17, "disagree": 0}, "on_each_pair's_order": {"agree": 112, "disagree": 17, "too_close_to_tell": 7}, "mean_difference": 0.235, "mean_absolute_difference_as_percent_of_the_mean_size": 3.3, "mean_absolute_difference_in_changes_between_members_as_percent_of_their_mean_size": 50.0}, "CCSD(T) against ωB97M-V": {"on_each_member's_sign": {"agree": 6, "disagree": 0}, "on_each_pair's_order": {"agree": 14, "disagree": 1}, "mean_difference": 0.122, "mean_absolute_difference_as_percent_of_the_mean_size": 1.2, "mean_absolute_difference_in_changes_between_members_as_percent_of_their_mean_size": 22.9}}}, {"quantity": "the threshold at 0 K of dissociative attachment, with the electron on what remains, in eV", "methods_and_checks": ["A threshold is the least energy that an electron has to bring for the parts at rest, with no barrier or resonance calculated, and a negative one means that the step gives out energy. Single points in PySCF, in a triple-zeta basis with diffuse functions (quadruple zeta for CCSD(T)), on ωB97X-D3(BJ) structures, with a shared spin–orbit shift and, unless the value is vertical, zero-point energy. A member may never have been made. Each ion has the lowest form that any start reached. Other isomers weren't searched for, and may lie lower. Thresholds of attachment aren't checked against measurements."], "members": [{"member": "e⁻ + MoMeCl5 → MoMeCl4⁻ + Cl (X = Me)", "note": "ωB97M-V is 0.44 eV from CCSD(T) for this value, so the main value is unsure. CCSD(T) is unsure, since its triples move it by 1.01 eV for this value.", "ωB97M-V": -2.8, "PBE0-D3(BJ)": -2.34, "r²SCAN-D4": -1.9, "B2GP-PLYP-D3(BJ)": -2.0, "CCSD(T)": -2.36}, {"member": "e⁻ + Mo(iPr)Cl5 → Mo(iPr)Cl4⁻ + Cl (X = iPr, isopropyl)", "note": "Mo(iPr)Cl5 has 1 further Mo–H contact at a bonding distance (2.03 Å). ωB97M-V lies 0.37 eV outside the other functionals' range for this value, so the main value is unsure. In smaller compounds of transition metals where it did so, CCSD(T) usually lay towards the others.", "ωB97M-V": -2.4, "PBE0-D3(BJ)": -2.03, "r²SCAN-D4": -1.61, "B2GP-PLYP-D3(BJ)": -1.76}, {"member": "e⁻ + Mo(tBu)Cl5 → Mo(tBu)Cl4⁻ + Cl (X = tBu, tert-butyl)", "note": "Mo(tBu)Cl5 has 1 further Mo–H contact at a bonding distance (1.97 Å). ωB97M-V lies 0.38 eV outside the other functionals' range for this value, so the main value is unsure. In smaller compounds of transition metals where it did so, CCSD(T) usually lay towards the others.", "ωB97M-V": -2.4, "PBE0-D3(BJ)": -2.01, "r²SCAN-D4": -1.59, "B2GP-PLYP-D3(BJ)": -1.76}, {"member": "e⁻ + Mo(CF3)Cl5 → Mo(CF3)Cl4⁻ + Cl (X = CF3, trifluoromethyl)", "note": "ωB97M-V lies 0.49 eV outside the other functionals' range for this value, so the main value is unsure. In smaller compounds of transition metals where it did so, CCSD(T) usually lay towards the others.", "ωB97M-V": -3.18, "PBE0-D3(BJ)": -2.69, "r²SCAN-D4": -2.17, "B2GP-PLYP-D3(BJ)": -2.34}, {"member": "e⁻ + MoPhCl5 → MoPhCl4⁻ + Cl (X = Ph)", "note": "ωB97M-V lies 0.48 eV outside the other functionals' range for this value, so the main value is unsure. In smaller compounds of transition metals where it did so, CCSD(T) usually lay towards the others.", "ωB97M-V": -2.99, "PBE0-D3(BJ)": -2.51, "r²SCAN-D4": -2.05, "B2GP-PLYP-D3(BJ)": -2.14}, {"member": "e⁻ + MoFCl5 → MoFCl4⁻ + Cl (X = F)", "note": "ωB97M-V is 0.50 eV from CCSD(T) for this value, so the main value is unsure. CCSD(T) is unsure, since its triples move it by 1.29 eV for this value.", "ωB97M-V": -3.25, "PBE0-D3(BJ)": -2.62, "r²SCAN-D4": -1.97, "B2GP-PLYP-D3(BJ)": -2.26, "CCSD(T)": -2.75}, {"member": "e⁻ + MoCl6 → MoCl5⁻ + Cl (X = Cl)", "note": "ωB97M-V is 0.55 eV from CCSD(T) for this value, so the main value is unsure. CCSD(T) is unsure, since its triples move it by 1.30 eV for this value.", "ωB97M-V": -3.47, "PBE0-D3(BJ)": -2.79, "r²SCAN-D4": -2.18, "B2GP-PLYP-D3(BJ)": -2.38, "CCSD(T)": -2.92}, {"member": "e⁻ + MoCl5(NCO) → MoCl4(NCO)⁻ + Cl (X = NCO, isocyanato)", "note": "ωB97M-V lies 0.67 eV outside the other functionals' range for this value, so the main value is unsure. In smaller compounds of transition metals where it did so, CCSD(T) usually lay towards the others.", "ωB97M-V": -3.35, "PBE0-D3(BJ)": -2.67, "r²SCAN-D4": -2.07, "B2GP-PLYP-D3(BJ)": -2.25}, {"member": "e⁻ + MoCl5(NH2) → MoCl4(NH2)⁻ + Cl (X = NH2, amido)", "note": "ωB97M-V is 0.52 eV from CCSD(T) for this value, so the main value is unsure. CCSD(T) is unsure, since its triples move it by 1.13 eV for this value.", "ωB97M-V": -3.06, "PBE0-D3(BJ)": -2.52, "r²SCAN-D4": -2.0, "B2GP-PLYP-D3(BJ)": -2.11, "CCSD(T)": -2.54}, {"member": "e⁻ + MoCl5(NHMe) → MoCl4(NHMe)⁻ + Cl (X = NHMe, methylamido)", "note": "ωB97M-V lies 0.57 eV outside the other functionals' range for this value, so the main value is unsure. In smaller compounds of transition metals where it did so, CCSD(T) usually lay towards the others.", "ωB97M-V": -2.86, "PBE0-D3(BJ)": -2.29, "r²SCAN-D4": -1.73, "B2GP-PLYP-D3(BJ)": -1.82}, {"member": "e⁻ + MoCl5(NHtBu) → MoCl4(NHtBu)⁻ + Cl (X = NHtBu, tert-butylamido)", "note": "ωB97M-V lies 0.55 eV outside the other functionals' range for this value, so the main value is unsure. In smaller compounds of transition metals where it did so, CCSD(T) usually lay towards the others.", "ωB97M-V": -2.91, "PBE0-D3(BJ)": -2.37, "r²SCAN-D4": -1.85, "B2GP-PLYP-D3(BJ)": -1.87}, {"member": "e⁻ + MoCl5(NiPr2) → MoCl4(NiPr2)⁻ + Cl (X = NiPr2, diisopropylamido)", "note": "ωB97M-V lies 0.33 eV outside the other functionals' range for this value, so the main value is unsure. In smaller compounds of transition metals where it did so, CCSD(T) usually lay towards the others. In ωB97M-V, MoCl5(NiPr2) is a mixture of spins (⟨S²⟩ is 0.98, against 0.00 for a pure singlet), and no energy is corrected for that.", "ωB97M-V": -2.59, "PBE0-D3(BJ)": -2.2, "r²SCAN-D4": -1.82, "B2GP-PLYP-D3(BJ)": -2.26}, {"member": "e⁻ + MoCl5(hmds) → MoCl4(hmds)⁻ + Cl (X = hmds, bis(trimethylsilyl)amido)", "note": "ωB97M-V lies 0.45 eV outside the other functionals' range for this value, so the main value is unsure. In smaller compounds of transition metals where it did so, CCSD(T) usually lay towards the others. ", "ωB97M-V": -2.94, "PBE0-D3(BJ)": -2.48, "r²SCAN-D4": -2.02, "B2GP-PLYP-D3(BJ)": -1.93}, {"member": "e⁻ + MoCl5(OH) → MoCl4(OH)⁻ + Cl (X = OH, hydroxo)", "note": "ωB97M-V is 0.46 eV from CCSD(T) for this value, so the main value is unsure. CCSD(T) is unsure, since its triples move it by 1.18 eV for this value.", "ωB97M-V": -3.18, "PBE0-D3(BJ)": -2.61, "r²SCAN-D4": -2.05, "B2GP-PLYP-D3(BJ)": -2.26, "CCSD(T)": -2.72}, {"member": "e⁻ + MoCl5(OSiMe3) → MoCl4(OSiMe3)⁻ + Cl (X = OSiMe3, trimethylsiloxo)", "note": "ωB97M-V lies 0.62 eV outside the other functionals' range for this value, so the main value is unsure. In smaller compounds of transition metals where it did so, CCSD(T) usually lay towards the others.", "ωB97M-V": -2.71, "PBE0-D3(BJ)": -2.09, "r²SCAN-D4": -1.51, "B2GP-PLYP-D3(BJ)": -1.69}, {"member": "e⁻ + MoCl5(SH) → MoCl4(SH)⁻ + Cl (X = SH, sulfanyl)", "note": "ωB97M-V is 0.53 eV from CCSD(T) for this value, so the main value is unsure. CCSD(T) is unsure, since its triples move it by 1.15 eV for this value.", "ωB97M-V": -3.34, "PBE0-D3(BJ)": -2.78, "r²SCAN-D4": -2.31, "B2GP-PLYP-D3(BJ)": -2.3, "CCSD(T)": -2.81}, {"member": "e⁻ + MoCl5(SMe) → MoCl4(SMe)⁻ + Cl (X = SMe, methanethiolato)", "note": "ωB97M-V lies 0.38 eV outside the other functionals' range for this value, so the main value is unsure. In smaller compounds of transition metals where it did so, CCSD(T) usually lay towards the others. In ωB97M-V, MoCl5(SMe) is a mixture of spins (⟨S²⟩ is 1.01, against 0.00 for a pure singlet), and no energy is corrected for that.", "ωB97M-V": -2.88, "PBE0-D3(BJ)": -2.49, "r²SCAN-D4": -2.24, "B2GP-PLYP-D3(BJ)": -2.5}], "agreement": {"margin": 0.05, "all methods": {"on_each_member's_sign": {"agree": 17, "disagree": 0}, "on_each_pair's_order": {"agree": 83, "disagree": 26, "too_close_to_tell": 27}}, "PBE0-D3(BJ) against ωB97M-V": {"on_each_member's_sign": {"agree": 17, "disagree": 0}, "on_each_pair's_order": {"agree": 115, "disagree": 2, "too_close_to_tell": 19}, "mean_difference": 0.519, "mean_absolute_difference_as_percent_of_the_mean_size": 17.5, "mean_absolute_difference_in_changes_between_members_as_percent_of_their_mean_size": 31.9}, "r²SCAN-D4 against ωB97M-V": {"on_each_member's_sign": {"agree": 17, "disagree": 0}, "on_each_pair's_order": {"agree": 97, "disagree": 18, "too_close_to_tell": 21}, "mean_difference": 1.01, "mean_absolute_difference_as_percent_of_the_mean_size": 34.3, "mean_absolute_difference_in_changes_between_members_as_percent_of_their_mean_size": 61.2}, "B2GP-PLYP-D3(BJ) against ωB97M-V": {"on_each_member's_sign": {"agree": 17, "disagree": 0}, "on_each_pair's_order": {"agree": 93, "disagree": 23, "too_close_to_tell": 20}, "mean_difference": 0.864, "mean_absolute_difference_as_percent_of_the_mean_size": 29.2, "mean_absolute_difference_in_changes_between_members_as_percent_of_their_mean_size": 68.8}, "CCSD(T) against ωB97M-V": {"on_each_member's_sign": {"agree": 6, "disagree": 0}, "on_each_pair's_order": {"agree": 14, "disagree": 0, "too_close_to_tell": 1}, "mean_difference": 0.5, "mean_absolute_difference_as_percent_of_the_mean_size": 15.7, "mean_absolute_difference_in_changes_between_members_as_percent_of_their_mean_size": 18.3}}}]}